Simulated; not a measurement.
{"material": "amorphous Sb₄₆Te₅₄", "nominal_atomic_percent": {"Sb": 46.0, "Te": 54.0}, "how_its_cells_were_made": "A learned potential (a NEP) cooled 6 melts of about 100 atoms (starting temperature 1200 K) at 0.7 to 6.3 K/ps, under 0.3 GPa, and another, PET-MAD, annealed them. VASP, in r²SCAN+rVV10 without spin, then relaxed each glass's atoms and volume at 0 K. The melts were cooled under a load, which was chosen to bring six trial glasses near their measured densities. So fast a quench leaves more disorder than a real glass has, and the composition may really crystallise or unmix.", "cell": "Number 4 of 6. One cell's values scatter about the glass's.", "atoms_in_the_cell": {"Sb": 46, "Te": 54}, "structure": {"method": "A learned potential's quench, last relaxed in r²SCAN+rVV10 by our DFT code.", "cubic_cell_side_angstrom": 15.206, "positions_angstrom": {"Sb": [[7.44, 0.32, 5.25], [9.23, 11.65, 5.92], [8.49, 9.07, 0.92], [3.99, 6.45, 14.33], [3.01, 9.88, 9.17], [12.98, 8.26, 9.93], [6.73, 5.6, 5.67], [14.84, 15.15, 11.33], [12.92, 12.27, 4.58], [11.72, 11.29, 2.13], [0.03, 13.76, 3.88], [2.97, 14.43, 9.56], [9.07, 9.16, 8.9], [13.84, 5.63, 8.83], [11.21, 4.29, 6.11], [11.24, 14.62, 4.26], [0.89, 7.07, 1.32], [0.57, 5.43, 4.84], [1.54, 12.62, 1.7], [11.4, 2.95, 2.12], [12.29, 7.27, 2.19], [5.4, 5.7, 8.26], [0.88, 1.92, 2.85], [7.89, 5.37, 9.66], [11.77, 9.17, 13.57], [4.87, 8.62, 2.93], [6.44, 14.33, 7.76], [1.37, 12.43, 6.11], [0.38, 9.49, 12.94], [0.82, 2.97, 14.5], [8.56, 2.58, 9.24], [1.9, 3.6, 10.24], [2.69, 8.59, 6.54], [11.82, 12.49, 9.17], [0.61, 12.74, 9.95], [7.82, 11.76, 12.73], [7.6, 4.17, 14.57], [9.82, 15.14, 14.24], [5.06, 12.93, 4.04], [5.47, 14.98, 12.37], [4.44, 10.98, 12.87], [7.67, 0.2, 1.01], [3.97, 3.2, 8.09], [4.08, 6.52, 11.43], [11.95, 4.24, 14.73], [12.75, 1.19, 8.04]], "Te": [[6.85, 6.95, 1.74], [6.02, 8.36, 5.57], [11.74, 3.75, 9.25], [1.85, 6.0, 7.36], [1.3, 8.12, 10.55], [13.68, 9.5, 0.64], [3.82, 14.76, 6.76], [13.38, 11.14, 12.0], [7.46, 8.96, 13.46], [3.03, 10.98, 4.21], [8.52, 2.67, 2.16], [0.32, 8.36, 3.74], [13.01, 1.88, 5.32], [5.34, 13.2, 14.58], [1.42, 5.55, 13.48], [0.17, 9.98, 7.02], [10.72, 9.09, 3.62], [14.14, 13.64, 7.59], [6.12, 4.49, 11.94], [12.03, 14.87, 10.91], [13.25, 13.4, 14.74], [10.33, 5.28, 3.5], [10.42, 7.71, 10.97], [5.16, 1.63, 4.55], [3.3, 14.71, 2.44], [9.87, 12.19, 14.56], [5.86, 1.65, 9.5], [14.49, 4.27, 1.95], [9.8, 3.1, 13.17], [0.49, 14.59, 15.09], [13.22, 6.42, 6.2], [5.1, 12.65, 10.45], [13.46, 7.06, 12.69], [6.49, 11.62, 6.57], [9.17, 12.69, 3.28], [9.15, 6.38, 6.95], [10.16, 14.05, 7.27], [2.96, 8.92, 0.0], [13.58, 2.64, 13.05], [1.83, 11.99, 12.72], [3.21, 3.2, 1.65], [3.03, 5.7, 2.79], [5.39, 8.88, 10.49], [11.52, 9.59, 7.59], [2.51, 1.85, 12.35], [8.25, 14.9, 11.82], [6.1, 11.02, 2.03], [0.45, 1.41, 8.93], [10.3, 6.95, 0.07], [12.06, 0.0, 1.48], [5.94, 1.82, 14.67], [8.99, 11.76, 10.06], [1.58, 2.7, 5.42], [8.56, 2.68, 6.43]]}}, "density": {"method": "The volume that VASP's r²SCAN+rVV10 gave after the learned potential's quench.", "known_error": "It was about 4% under the measured density in 32 chalcogenide glasses and films.", "g_per_cm3": 5.9}, "thermal_conductivity": {"method": "Calculated by the harmonic theory of Allen and Feldman, in r²SCAN+rVV10 without spin, by our plane-wave PAW DFT code. That relaxed the cell's atoms again at its volume, to 0.003 eV/Å, and found its force constants by perturbation theory, at 300 eV and Γ. They were interpolated to 4×4×4 wavevectors, with the long-ranged forces of the Born charges. A mode's diffusivity sums its couplings to the others by the heat flux, and we gave that sum's delta function a Gaussian's standard deviation of 0.26 meV, which is four spacings of the lower half of the modes. The modes have Bose–Einstein statistics, and the structure is frozen at every temperature. Anharmonicity, the long free paths of sound waves, any electrons' heat and a film's interfaces are left out.", "known_error": "It usually reads low, and it failed its check on changes. For about 35 chalcogenide glasses and films at room temperature, it gave a median of about 0.75 of the measured value, and 0.6 to 1.15 for eight in ten. Most bulk selenides read about 0.7, as did Ge₂Sb₂Te₅, the best-measured film, while one laboratory's films and two Te-rich glasses mostly read high. It followed the changes among bulk Ge–Ga–Se glasses, but among like tellurides it did worse than assuming none. Other temperatures are unchecked, and many such glasses soften or crystallise below 600 K.", "at_300_k_w_per_m_k": 0.162, "along_x_y_and_z_at_300_k_w_per_m_k": [0.161, 0.163, 0.163], "by_temperature_w_per_m_k": {"100 K": 0.151, "150 K": 0.158, "200 K": 0.16, "250 K": 0.162, "300 K": 0.162, "400 K": 0.163, "500 K": 0.163, "600 K": 0.163}}, "dielectric_response": {"method": "Perturbation theory in r²SCAN+rVV10 by our DFT code, on one shifted k-point, with the ions' part from the harmonic modes at Γ. One soft mode can dominate that part in a cell.", "known_error": "These weren't checked against measurements, and defect levels in a quenched cell's gap can inflate them. In 99 chalcogenide cells the electronic constant was a median 6% above that of a method in VASP, and the static one 9%. In this cell, the program warned that the k-points may be too few for this response.", "electronic_dielectric_constant": 23.1, "static_dielectric_constant": 62.2, "mean_born_charges_e": {"Sb": 2.89, "Te": -2.46}}, "notes_on_the_results": {"remarks": ["4 of the 6 melts showed Bragg peaks at first, and ended amorphous only when cooled again, faster."]}, "run_times": ["r²SCAN+rVV10 relaxation, perturbation theory with a field and Allen–Feldman sums in our DFT code (100 atoms): 3,475 s on 16 vCPUs (AMD EPYC)."]}